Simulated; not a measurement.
{"formula": "TaSeS2", "space_group": "Pnma", "property": "relaxed structure and formation energy", "method": {"name": "r²SCAN", "program": "dft", "known_error": "On layered and molecular crystals in our tests, it missed measured formation enthalpies by 0.09 eV per atom on average, and without dispersion forces made volumes 4% too large. Its competing phases and elements may have used any of our builds. Put on one zero, their energies agreed within 0.13 meV per atom in nine of ten, but about one magnetic run in fifty ended in another state."}, "notes": ["A learned potential took the relaxation's first steps, and DFT finished it. No distortion of lower symmetry was looked for, except any that an order of spins or orbitals brings, so the crystal may be unstable against one.", "The values with spin–orbit coupling rest on a further run, with no atom moved. All the others leave it out.", "The hull is built from a list of measured and predicted phases of these elements, in the same method. Most of those were relaxed by a learned potential and then loosely by DFT, which in a few left the potential's cell as it was.", "In our tests the cohesive energies of 22 transition metals missed by 0.4 eV per atom on average, and a compound carries its elements' errors in proportion.", "The states at the Fermi level are averaged over about 0.1 eV.", "A label such as S1 counts that element's sites, in the structure's order.", "The formation energy is relative to bcc Ta, trigonal Se and orthorhombic S₈.", "Our list of phases has no other structure of this formula, so none was compared."], "values": {"formation_energy_eV_per_atom": -0.808, "energy_above_hull_meV_per_atom": 92, "cohesive_energy_eV_per_atom": 4.91, "band_gap_eV": 0.0, "states_at_fermi_level_per_eV_per_atom": 0.17, "unenhanced_sommerfeld_coefficient_mJ_per_K2_per_mol_of_atoms": 0.41, "density_g_per_cm3": 5.94, "volume_Å3_per_atom": 22.64, "magnetic_order": "none", "formation_energy_with_spin_orbit_eV_per_atom": -0.805, "band_gap_with_spin_orbit_eV": 0.0, "states_at_fermi_level_with_spin_orbit_per_eV_per_atom": 0.17, "dimensions_of_bonding": 1, "is_polar": false, "nearest_neighbours_Å": {"Ta–S": 2.48, "Ta–Se": 2.6}, "neighbours": {"Ta": "5 S (2 at 2.48, 2 at 2.50 and 1 at 2.57 Å) and 2 Se at 2.60 Å", "Se": "2 Ta at 2.60 Å and 2 S at 2.73 and 2.86 Å", "S1": "2 Ta at 2.48 Å (86° apart) and 2 Se at 2.73 and 2.86 Å", "S2": "3 Ta (2 at 2.50 and 1 at 2.57 Å)"}, "shortest_distances_of_other_pairs_Å": {"Ta–Ta": 3.36}, "lowest_mixture_of_other_formulas": [{"formula": "TaS2", "space_group": "P6_3/mmc", "share_of_atoms": 0.75, "formation_energy_eV_per_atom": -1.2, "structure_is_from": "the Materials Project"}, {"formula": "Se", "share_of_atoms": 0.25}], "energy_above_that_mixture_meV_per_atom": 92}, "structure": {"cell": {"a": 10.714, "b": 3.364, "c": 10.05}, "sites": [["Ta", "4c", 0.0399, 0.25, 0.1748], ["Se", "4c", 0.3412, 0.25, 0.8252], ["S", "4c", 0.1032, 0.25, 0.728], ["S", "4c", 0.3773, 0.25, 0.5134]], "relaxed_in": "r²SCAN", "before_relaxation": {"source": "a calculated one from the Alexandria database", "space_group": "Pnma", "cell": {"a": 10.729, "b": 3.371, "c": 10.429}, "sites": [["Ta", "4c", 0.0457, 0.25, 0.1666], ["Se", "4c", 0.331, 0.25, 0.8107], ["S", "4c", 0.0933, 0.25, 0.731], ["S", "4c", 0.3755, 0.25, 0.5078]]}}, "notes_on_the_results": {"notes": ["Through its 2 Se and 5 S, Ta shares faces with 2 Ta, and edges with 2 Ta.", "The strongest bonds, judged by their lengths, form chains, and the shortest contact between those is Se–S at 2.73 Å.", "No lower state came from starting with parallel spins.", "It has no gap, as the valence and conduction bands overlap, by at least 0.66 eV.", "With spin–orbit coupling it has no gap, as the valence and conduction bands overlap by at least 0.65 eV. Without it there is none, as they overlap by at least 0.66 eV. The two overlaps come from different k-points, so a change in them needn't all be the coupling's."]}, "run_times": {"relaxation_and_ground_state": ["The learned potential PET-MAD, first guess at the structure, which DFT may not use (16 atoms): 9 s on 4 vCPUs (Intel Xeon).", "r²SCAN single point, 2 runs (16 atoms): 14 s (32 k-points, spin-polarised) and 16 s (96 k-points, light settings) on 4 vCPUs.", "r²SCAN single point, 2 runs (16 atoms, 96 k-points, spin-polarised, light settings): 14 to 15 s each on 16 vCPUs (Intel Xeon).", "r²SCAN relaxation, 3 runs (16 atoms): from 5 s (108 k-points, 2 steps) to 29 s (108 k-points, 10 steps) on 16 vCPUs, summing to 54 s.", "r²SCAN single point with band energies, 4 runs (16 atoms, 126 k-points): from 6 s (bands at 32 k-points) to 20 s (bands at 147 k-points) on 16 vCPUs, summing to 49 s.", "r²SCAN single point with density of states (16 atoms, 48 k-points, 384-point k-mesh for the density of states): 15 s on 16 vCPUs (Intel Xeon).", "r²SCAN+SOC single point with density of states (16 atoms, 48 k-points, 384-point k-mesh for the density of states): 48 s on 16 vCPUs (Intel Xeon).", "r²SCAN+SOC single point with band energies (16 atoms, 48 k-points, bands at 14 k-points): 33 s on 16 vCPUs (Intel Xeon).", "Together these used 63 vCPU-minutes."]}}